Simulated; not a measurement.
{"formula": "MgOsO4", "space_group": "Cmmm", "property": "effective masses", "method": {"name": "r²SCAN without spin–orbit coupling or phonons, as the bare bands' conductivity masses, averaged over each edge's carriers at 300 K", "program": "The DFT code and BoltzTraP2 26.3.1"}, "notes": ["A carrier's mass is the harmonic mean over directions.", "The distance to the next band is the least at one k-point, among the states within 0.1 eV of the edge.", "Spin–orbit coupling on its heavy atoms can change the masses markedly.", "Coordinates of k are in the reciprocal axes of the conventional cell."], "caution": "Some of these results are doubtful; see the notes after them.", "values": {"electron_mass_mₑ": 4.9, "electron_masses_by_direction_mₑ": {"along c": 2.8, "along a": 5.8, "along b": 11}, "electron_density_of_states_mass_mₑ": 11, "effective_density_of_conduction_states_at_300_K_per_cm3": 9.3e+20, "conduction_bottom_at": "near k = (0, 1, 0.23)", "distance_to_the_next_conduction_band_eV": 0.28, "hole_mass_mₑ": 1.5, "hole_masses_by_direction_mₑ": {"along c": 0.56, "along a": 8.8, "along b": 13}, "hole_density_of_states_mass_mₑ": 8.3, "effective_density_of_valence_states_at_300_K_per_cm3": 6e+20, "valence_top_at": "near k = (0, 0.78, 0.22)", "distance_to_the_next_valence_band_eV": 1.72}, "structure": {"cell": {"a": 6.386, "b": 6.496, "c": 3.132}, "sites": [["Mg", "2a", 0, 0, 0], ["Os", "2c", 0.5, 0, 0.5], ["O", "4h", 0.2194, 0, 0.5], ["O", "4i", 0, 0.3112, 0]], "relaxed_in": "r²SCAN", "starting_structure": "a calculated one, made by putting other elements into a structure from the Materials Project or the Crystallography Open Database and relaxing it with the learned potential PET-OMat"}, "ground_state": {"method": "r²SCAN", "program": "dft", "energy_above_hull_meV_per_atom": 5, "magnetic_order": "none"}, "notes_on_the_results": {"notes": ["The valence band comes within 0.02 eV of its top at a point near k = (0, 1, 0.23) too.", "The gap of these bands, 0.45 eV, is well under HSE06's with spin–orbit coupling, 1.82, but HSE06 can overstate the gaps of such compounds, so either may be the nearer.", "The remaining notes are on the crystal's structure and ground state.", "In r²SCAN, a gap as narrow as this crystal's is often half the real one, or less."], "on_the_method": {"known_error": "We have no test on bands as narrow as its electrons', whose masses depend strongly on the functional, and whose real carriers often hop as small polarons."}}, "run_times": {"this_property": ["r²SCAN single point with band energies, 6 runs (6 atoms, 350 k-points): from 5 s (bands at 2 k-points) to 9 s (bands at 320 k-points) on 4 vCPUs, summing to 46 s.", "BoltzTraP2, band interpolation and Boltzmann transport (6 atoms, 3 bands, 651 irreducible k-points): 10 s on 4 vCPUs (Intel Xeon).", "Together these used 3.7 vCPU-minutes."]}}